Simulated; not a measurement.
{"formula": "CeVO4", "space_group": "I4_1/amd", "property": "relaxed structure and ground state", "method": {"name": "rev-vdW-DF2", "program": "VASP 6.6.1", "in_general": "The crystal is relaxed with density functional theory in VASP, a plane-wave PAW code, using rev-vdW-DF2, a nonlocal van der Waals functional, with spin. DFT starts from a learned potential's guess (PET-MAD or PET-OMat) where that lies near the starting structure, and from the starting structure too where the guess goes far. A few collinear magnetic orders are tried wherever a moment survives, and the relaxation keeps the starting symmetry unless such an order lowers it. All this is at 0 K, for perfectly ordered crystals, without zero-point energy, spin–orbit coupling or a Hubbard U. VASP gives the energies, forces and stresses, and our own optimiser moves the atoms and the cell, with the stress corrected for the finite cutoff.", "caveats": ["This functional's exchange is a GGA's, which makes a magnetic insulator's gap far too narrow, or closes it. In our test rev-vdW-DF2 gave NiCl₂ 1.0 eV, where HSE06 gave 4.2.", "A partly filled f shell can have several states, which VASP didn't search, so this one may not be the lowest. We haven't tested this functional against measurements on such crystals.", "The ground state's runs didn't search the filling of the open d or f shell, so a state of lower energy, perhaps with a gap, may have been missed."]}, "notes": ["Ce's 4f electrons are in the valence. Functionals often place such levels poorly, and we haven't tested rev-vdW-DF2 on them.", "This functional's exchange is a GGA's, which makes a magnetic insulator's gap far too narrow, or closes it. In our test rev-vdW-DF2 gave NiCl₂ 1.0 eV, where HSE06 gave 4.2.", "A partly filled f shell can have several states, which VASP didn't search, so this one may not be the lowest. We haven't tested this functional against measurements on such crystals."], "structure": {"origin_choice": 2, "cell": {"a": 7.317, "c": 6.458}, "sites": [["Ce", "4a", 0, 0.75, 0.125], ["V", "4b", 0, 0.25, 0.375], ["O", "16h", 0, 0.0679, 0.2038]], "relaxed_in": "rev-vdW-DF2", "starting_structure": "a measured one from the Crystallography Open Database", "before_relaxation": {"space_group": "I4_1/amd", "origin_choice": 2, "cell": {"a": 7.383, "c": 6.485}, "sites": [["Ce", "4a", 0, 0.75, 0.125], ["V", "4b", 0, 0.25, 0.375], ["O", "16h", 0, 0.0717, 0.2066]]}}, "values": {"volume_Å3_per_atom": 14.41, "density_g_per_cm3": 4.9, "formation_energy_eV_per_atom": -3.113, "band_gap_eV": 0.0, "magnetic_order": "ferromagnetic", "net_spin_moment_μB_per_formula_unit": 1.0, "largest_atomic_spin_moment_μB": 0.72}, "measured": ["Measured at an unlisted temperature: a = 7.383 Å and c = 6.485 Å (Zeitschrift für Naturforschung B 45, 598, 1990; COD 7223689). The relaxed volume is 2.2% smaller. In the measured cell, the relaxed fractional coordinates put every atom within 0.04 Å of its measured place."], "notes_on_the_results": {"notes": ["Relaxed CeVO₄: space group I4_1/amd, 12 atoms in the primitive cell, 14.41 Å³ per atom, 4.90 g/cm³", "Neighbours: Ce has 8 O (4 at 2.38 and 4 at 2.51 Å) [distorted CeO₈ triangular dodecahedron]. V has 4 O at 1.73 Å [VO₄ tetrahedron, angles 101 to 114°]. O has 1 V at 1.73 Å and 2 Ce at 2.38 and 2.51 Å. The shortest Ce–V distance is 3.23 Å, Ce–Ce 4.00 Å and V–V 4.00 Å.", "Formation energy: −3.113 eV per atom, from fcc Ce (space group Fm-3m), bcc V (space group Im-3m) and O₂ molecules.", "Magnetism: ferromagnetic, with a net moment of 1.00 μB per formula unit (μ₀M = 0.134 T). The moments within atomic spheres, whose radii are about 0.4 of each atom's shortest bond and so grow with it, are Ce 0.72, V 0.17 μB.", "This is the lowest state found from 17 collinear starts. On the structure relaxed from parallel spins, rougher runs with fewer k-points give the states these energies in meV per Ce, by the share of Ce–Ce pairs that are opposed: parallel, 0; 1/4 at 4.00 Å and half at 6.10 Å (no moment on V), +27; half at 4.00 Å and half at 6.10 Å (0.1 μB on V), +36; 3/4 at 4.00 Å and half at 6.10 Å (0.1 μB on V), +46. With each relaxed and with the full k-points, the best other state lies 27 meV per Ce higher. The list leaves out further states, from +48 up.", "The V ions lie on a symmetry axis with their d level partly filled. Uniform strains that split it led to no clearly lower state, but no run started from a Jahn–Teller distortion that alternates from ion to ion. So rev-vdW-DF2 could have missed a gap that needs such a distortion, or an order of the orbitals or charges.", "Band gap (rev-vdW-DF2): none, so it is a metal. The density of states at the Fermi level, averaged over about 0.1 eV, is 1.01 per eV per atom. Its spin polarisation is 100%, in favour of the majority spin. It is a half-metal: the minority spin has a gap of 3.20 eV, with the Fermi level 3.08 eV above the gap's lower edge."]}, "run_times": {"this_calculation": ["VASP, rev-vdW-DF2 single point, 14 runs (12 atoms): from 72 s (3×3×3 k-mesh, spin-polarised, light settings) to 6.0 min (45 k-points, spin-polarised, light settings) on 16 vCPUs, summing to 36 min.", "VASP, rev-vdW-DF2 single point, 9 runs (24 atoms, spin-polarised): from 7.5 min (36 k-points, light settings) to 65 min (64 k-points, light settings) on 32 vCPUs, summing to 5.5 h.", "The learned potential PET-OMat, finite-difference Hessian to precondition DFT's relaxation, 4 runs: from 10 s (12 atoms) to 15 s (24 atoms) on 4 vCPUs, summing to 50 s.", "VASP, rev-vdW-DF2 relaxation, 3 runs (12 atoms, spin-polarised): from 8.3 min (5×5×5 k-mesh, 4 steps) to 19 min (256 k-points, 3 steps) on 16 vCPUs, summing to 40 min.", "VASP, rev-vdW-DF2 relaxation (24 atoms, 128 k-points, spin-polarised, 3 steps): 49 min on 32 vCPUs (Intel Xeon).", "VASP, rev-vdW-DF2 single point with band energies (12 atoms, 256 k-points, bands at 117 k-points, spin-polarised): 15 min on 16 vCPUs (AMD EPYC).", "Together these used 226 vCPU-hours."]}}